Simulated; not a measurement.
{"formula": "LaIrSi2", "space_group": "R-3m", "property": "relaxed structure and formation energy", "method": {"name": "r²SCAN", "program": "dft", "known_error": "On alloys and other crystals with few anions or none in our tests, it missed measured formation enthalpies by 0.05 eV per atom and volumes by 1.5% on average. Its competing phases and elements may have used any of our builds. Put on one zero, their energies agreed within 0.13 meV per atom in nine of ten, but about one magnetic run in fifty ended in another state."}, "notes": ["A learned potential took the relaxation's first steps, and DFT finished it. No distortion of lower symmetry was looked for, except any that an order of spins or orbitals brings, so the crystal may be unstable against one.", "The values with spin–orbit coupling rest on a further run, with no atom moved. All the others leave it out.", "The hull is built from a list of measured and predicted phases of these elements, in the same method. Most of those were relaxed by a learned potential and then loosely by DFT, which in a few left the potential's cell as it was.", "In our tests the cohesive energies of 22 transition metals missed by 0.4 eV per atom on average, and a compound carries its elements' errors in proportion.", "The states at the Fermi level are averaged over about 0.1 eV.", "The formation energy is relative to double hcp La, fcc Ir and diamond Si."], "values": {"formation_energy_eV_per_atom": -0.985, "energy_above_hull_meV_per_atom": 28, "cohesive_energy_eV_per_atom": 6.08, "band_gap_eV": 0.0, "states_at_fermi_level_per_eV_per_atom": 0.37, "unenhanced_sommerfeld_coefficient_mJ_per_K2_per_mol_of_atoms": 0.87, "density_g_per_cm3": 8.3, "volume_Å3_per_atom": 19.38, "magnetic_order": "none", "formation_energy_with_spin_orbit_eV_per_atom": -0.983, "band_gap_with_spin_orbit_eV": 0.0, "states_at_fermi_level_with_spin_orbit_per_eV_per_atom": 0.36, "dimensions_of_bonding": 3, "is_polar": false, "nearest_neighbours_Å": {"Ir–Si": 2.45, "La–Si": 3.11}, "neighbours": {"La": "8 Si (6 at 3.11 and 2 at 3.30 Å) and 6 Ir at 3.56 Å", "Ir": "6 Si at 2.45 Å and 6 La at 3.56 Å", "Si": "3 Ir at 2.45 Å, 3 Si at 2.69 Å and 4 La (3 at 3.11 and 1 at 3.30 Å)"}, "lowest_mixture_of_other_formulas": [{"formula": "La2Ir3Si5", "space_group": "Ibam", "share_of_atoms": 0.625, "formation_energy_eV_per_atom": -1.018, "structure_is_by_analogy": true}, {"formula": "La2IrSi3", "space_group": "P6/mmm", "share_of_atoms": 0.375, "formation_energy_eV_per_atom": -0.992, "structure_is_by_analogy": true}], "energy_above_that_mixture_meV_per_atom": 24}, "measured": ["Measured on IrLaSi2 (oC16 (CeNiSi2 type), Cmcm): band gap 0 eV (a metal, no gap)."], "structure": {"cell": {"a": 4.104, "c": 15.947}, "sites": [["La", "3a", 0, 0, 0], ["Ir", "3b", 0, 0, 0.5], ["Si", "6c", 0, 0, 0.2069]], "relaxed_in": "r²SCAN", "before_relaxation": {"source": "a calculated one from the Alexandria database", "space_group": "R-3m", "cell": {"a": 4.133, "c": 15.752}, "sites": [["La", "3a", 0, 0, 0], ["Ir", "3b", 0, 0, 0.5], ["Si", "6c", 0, 0, 0.208]]}}, "notes_on_the_results": {"notes": ["The crystal lies 28 meV per atom above another structure of this formula, one built by analogy with a form of CeIrSi₂, in space group Cmcm. That structure has a formation energy of −1.012 eV per atom and 19.5 Å³ per atom, and is listed with 8 atoms in its primitive cell. On its own mesh of k-points, that structure's gap is zero in r²SCAN.", "No lower state came from starting with parallel or opposed spins."]}, "run_times": {"relaxation_and_ground_state": ["The learned potential PET-MAD, first guess at the structure, which DFT may not use (4 atoms): 13 s on 4 vCPUs (AMD EPYC).", "r²SCAN single point, 7 runs: from 4 s (4 atoms, 500 k-points, light settings) to 11 s (8 atoms, 392 k-points, spin-polarised, light settings) on 4 vCPUs (AMD EPYC), summing to 50 s.", "r²SCAN single point, 2 runs (8 atoms, spin-polarised, light settings): 7 s (250 k-points) and 9 s (392 k-points) on 16 vCPUs (AMD EPYC).", "r²SCAN relaxation (4 atoms, 675 k-points, 5 steps): 12 s on 4 vCPUs (AMD EPYC).", "r²SCAN relaxation (4 atoms, 2,560 k-points, 5 steps): 12 s on 16 vCPUs (AMD EPYC).", "r²SCAN single point with band energies (4 atoms, 675 k-points, bands at 264 k-points): 15 s on 4 vCPUs (AMD EPYC).", "r²SCAN single point with density of states (4 atoms, 1,960 k-points): 15 s on 4 vCPUs (AMD EPYC).", "r²SCAN+SOC single point with density of states (4 atoms, 1,960 k-points): 16 s on 16 vCPUs (AMD EPYC).", "Together these used 19 vCPU-minutes."]}}